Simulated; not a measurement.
{"formula": "MgTe", "space_group": "F-43m", "property": "a calculation that gave no result", "of": {"calculation": "a search for hops corrected by DFT", "settings": {"ion": "Te", "by": "interstitial", "charge": 0, "directions": 1}}, "method": {"name": "a search for hops corrected by DFT, for the crystal as relaxed in r²SCAN+rVV10", "program": "UPET 0.3.1, and the DFT code"}, "notes": ["The remaining notes are on the crystal's structure and ground state.", "The gap in r²SCAN+rVV10 is typically 20 to 30% too narrow, by our tests.", "With spin–orbit coupling a gap in r²SCAN+rVV10 is usually too narrow, so it needn't be nearer the real one than the gap without."], "structure": {"cell": {"a": 6.441}, "sites": [["Mg", "4a", 0, 0, 0], ["Te", "4c", 0.25, 0.25, 0.25]], "relaxed_in": "r²SCAN+rVV10", "starting_structure": "a calculated one from the Open Quantum Materials Database"}, "ground_state": {"method": "r²SCAN+rVV10", "program": "dft", "energy_above_hull_meV_per_atom": 0, "magnetic_order": "none"}, "notes_on_the_results": {"notes": ["No barrier is given for interstitial Te in a neutral cell, since one candidate hop's saddle wasn't reached or wasn't sought, and the learned potential's rough energy halfway along it leaves open that this hop gives a lower path. The search ran in the learned potential PET-MAD, in a supercell of 54 atoms that repeats every 13.7 Å, with the crystal's lattice held. The supercell is neutral, but its interstitial may pass charge to the crystal's bands, and a real one may be charged. As the potential relaxes it, without DFT, the interstitial can rest in several forms. Form A is a pair of Te atoms 2.77 Å apart that share one Te site. Form B, which is 0.95 eV higher, is at (0.25, 0.25, 0.75), with 4 Mg at 2.82 Å and 2 Te at 3.03 Å. Energies are counted from the interstitial's lowest form, and the potential's values, with the same correction for the cell's size, are in brackets. Those values, all of the potential's other figures below and the lengths of the hops come from structures that the potential relaxed and DFT didn't. The interstitial's hop calculated in r²SCAN+rVV10 is one from form A to form A, in which 3 atoms move together, by 1.78, 1.43 and 1.42 Å, with its saddle at 0.32 eV (0.45). For the lowest interstitial and the saddle at 0.32 eV, DFT's energy is that of a structure which the potential relaxed and DFT didn't. The potential's own energies, on structures that it relaxed and DFT didn't, give 0.45 eV. Taken as they stand, DFT's give a path along ⟨110⟩ at 0.32 eV, which includes −0.01 eV for the cell's size, from structures that the potential relaxed and DFT didn't. That figure fails a check, so it may be far off, and doesn't count as a value. For such a defect a potential can be much farther from DFT than for a simple ion in a salt. In the supercell the potential has 0.46 eV for the saddle that limits its own easiest path, and on the same structures, with no atom moved, a second potential, PET-OMat, has 0.33 eV."]}, "run_times": {"this_calculation": ["The learned potential PET-MAD, relaxations and nudged elastic bands for an interstitial's hops, then single points of the smaller cell in PET-OMat (55 atoms, at least 5 paths, minima and saddles relaxed again with 325 atoms): 4.5 min on 16 vCPUs (Intel Xeon).", "The learned potential PET-MAD, finite-difference Hessian to precondition DFT's steps, 2 runs (55 atoms): 41 to 42 s each on 4 vCPUs (AMD EPYC).", "r²SCAN+rVV10 single point, 2 runs (55 atoms, 1 k-point, spin-polarised): 20 to 25 s each on 16 vCPUs (AMD EPYC).", "Together these used 90 vCPU-minutes."]}}